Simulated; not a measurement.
{"formula": "Ba3Bi2O7", "space_group": "I4/mmm", "property": "phonon-limited electrical resistivity", "method": {"name": "An attempt at harmonic phonons and their coupling to the electrons by linear response in r²SCAN, without spin–orbit coupling", "program": "dft", "known_error": "In our tests, several metals that have been made had an imaginary phonon in PBEsol, and of the 48 that didn't, three had one in r²SCAN."}, "caution": "The crystal's structure or ground state is in some doubt; see the notes after the results.", "structure": {"cell": {"a": 4.376, "c": 22.163}, "sites": [["Ba", "2a", 0, 0, 0], ["Ba", "4e", 0, 0, 0.186], ["Bi", "4e", 0, 0, 0.3998], ["O", "2b", 0, 0, 0.5], ["O", "4e", 0, 0, 0.3006], ["O", "8g", 0, 0.5, 0.0987]], "relaxed_in": "r²SCAN", "starting_structure": "a calculated one from the Alexandria database"}, "values": {"resistivity_300K_microohm_cm": null}, "ground_state": {"method": "r²SCAN", "program": "dft", "energy_above_hull_meV_per_atom": 21, "magnetic_order": "none"}, "notes_on_the_results": {"notes": ["No value is given. In r²SCAN it has an imaginary harmonic phonon, of 31.9i meV at q = (0.33, 0.33, 0) in the reciprocal axes of the cell that is given. The crystal may distort, or be held by its atoms' own motion, or the functional may be wrong. In that phonon, O has 100% of the atoms' mean square displacement. That displacement is 57% in the plane of a and b and 43% along c. Of the mean square motion between O and its nearest neighbours (Bi), 98% is along the bonds and the rest across them. Spin–orbit coupling is left out, which may matter with Bi.", "The remaining notes are on the crystal's structure and ground state.", "The crystal lies 21 meV per atom above another structure of this formula, one built by analogy with a form of Ba₃Sn₂O₇, in space group P2_1/m.", "By the formula's charges, its Bi has a partly filled s shell, so in the real crystal those ions may split into two valences and open a gap. In our tests BaBiO₃, SrBiO₃ and BiO₂ were metals with one Bi site, but had gaps in lower forms with two."]}, "run_times": {"this_property": ["r²SCAN single point, 2 runs (12 atoms): 7 s (49 k-points) and 25 s (512 k-points) on 4 vCPUs (AMD EPYC).", "r²SCAN relaxation (12 atoms, 243 k-points, 2 steps): 8 s on 4 vCPUs (Intel Xeon 6975P-C).", "r²SCAN DFPT electron–phonon coupling with its ground state, Boltzmann resistivity and Eliashberg equations, stopped early after an imaginary phonon (12 atoms, 243 k-points, 9-point q-mesh): 2.1 min on 60 vCPUs (Intel Xeon).", "Together these used 2.2 vCPU-hours."]}}